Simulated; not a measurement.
{"formula": "Hf4C2SbP", "space_group": "P-6m2", "property": "Bader charges", "method": {"name": "r²SCAN, with Bader's analysis of the density", "program": "our DFT code", "known_error": "In our tests on over 100 crystals, our DFT code's and VASP's mean charges of an element differed by 0.01 e in the median, and by about 0.3 e at most, in perchlorates, where our DFT code's match a calculation with all the electrons."}, "notes": ["Sites are numbered by element in the order of the structure's list, and are given only where an element's atoms differ by 0.05 e or more.", "A Bader charge is not an oxidation state: in a salt it's usually smaller, and in an alloy it also counts how the atoms share the space.", "Our own script averages the atoms' charges, and gives any maximum of the density on a bond between two like atoms of a non-metal or metalloid to those atoms.", "Electrons between the atoms, as in an electride, count as an atom's unless the density has a maximum there.", "The values leave out spin–orbit coupling."], "values": {"mean_charges_e": {"Hf": 1.79, "C": -2.23, "Sb": -1.09, "P": -1.62}, "charges_of_unlike_sites_e": {"Hf1": 1.89, "Hf2": 1.7}, "mean_basin_volumes_Å3": {"Hf": 12.8, "C": 14.8, "Sb": 27.7, "P": 21.2}}, "structure": {"cell": {"a": 3.409, "c": 12.893}, "sites": [["Hf", "2g", 0, 0, 0.3644], ["Hf", "2h", "1/3", "2/3", 0.1741], ["C", "2i", "2/3", "1/3", 0.2668], ["Sb", "1a", 0, 0, 0], ["P", "1d", "1/3", "2/3", 0.5]], "relaxed_in": "r²SCAN", "starting_structure": "a calculated one from the Open Quantum Materials Database"}, "ground_state": {"method": "r²SCAN", "program": "our DFT code", "energy_above_hull_meV_per_atom": 62, "magnetic_order": "none"}, "run_times": {"this_property": ["Our DFT code, r²SCAN single point with Bader charges (8 atoms, 900 k-points): 40 s on 4 vCPUs (AMD EPYC)."]}}